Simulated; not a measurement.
{"formula": "Ba2CaCu2ZnO6", "space_group": "P4/mmm", "property": "altermagnetism and spin splitting", "method": {"name": "r²SCAN+U (U = 3 eV on Cu)", "program": "dft", "known_error": "Its classing of a given order agreed with a second analysis for all 137 antiferromagnets in our tests, so it is as sure as the calculated order and structure."}, "notes": ["The remaining notes are on the crystal's structure and ground state.", "In our tests on ten oxides and oxychlorides of divalent Cu, the gap in r²SCAN with a U missed measured ones by 0.4 eV on average, and was from 1.0 too narrow to 0.4 too wide.", "r²SCAN+U can choose the wrong magnetic order, or give one to a crystal that really has none."], "values": {"is_altermagnet": false, "largest_spin_moment_within_a_sphere_μB": 0.55}, "structure": {"cell": {"a": 3.872, "c": 12.418}, "sites": [["Ba", "2g", 0, 0, 0.2784], ["Ca", "1a", 0, 0, 0], ["Cu", "2h", 0.5, 0.5, 0.1212], ["Zn", "1d", 0.5, 0.5, 0.5], ["O", "2h", 0.5, 0.5, 0.3595], ["O", "4i", 0, 0.5, 0.1252]], "relaxed_in": "r²SCAN+U (U = 3 eV on Cu)", "starting_structure": "a calculated one from the Alexandria database"}, "ground_state": {"method": "r²SCAN+U", "program": "dft", "energy_above_hull_meV_per_atom": 59, "magnetic_order": "antiferromagnetic"}, "notes_on_the_results": {"notes": ["In the calculated order, spins are opposed in all of the Cu–Cu pairs at 3.01 Å and in all at 3.87 Å. The real crystal's pattern can be another.", "It isn't an altermagnet, since a translation takes one spin's atoms to the other's, which makes the two spins' bands the same at every k-point. None of the orders that were searched is one."]}}